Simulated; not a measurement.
{"formula": "Hf3Fe4As4", "space_group": "Pm", "property": "orbital make-up of the electronic states", "method": {"name": "r²SCAN, with Löwdin's projections of the states", "program": "our DFT code", "known_error": "In our tests on 61 crystals, our DFT code and VASP agreed within 0.05 eV on a centre and 1 point on a share nine times in ten, but another choice of orbitals often changes a share by 10 to 60% of itself, and typically moves a centre by 0.1 eV, or by 0.3 for an early metal's d and 0.7 for a metal's p."}, "notes": ["Our DFT code projects the states on free atoms' orbitals, made orthogonal by Löwdin's method, and our own script averages over energy, so counts and shares are approximate.", "A shell's centre is the mean energy of the middle 80% of its filled states, over all its element's atoms, and its marks are the means around their 10% and 90% points. Its count includes its share of the bonds, so a formally empty shell has one too.", "Energies are from the Fermi level, and states are counted down to −12 eV, or −17 for Hf 5d, As 4s and As 4p. A shell may have gaps between its marks, so its centre is a mean and needn't be a level. Weight in a distant band can pull a mark far out, and the centre too.", "Densities of states are of both spins, and are converged to about 5%, except beside narrow peaks and in dips. Those at the Fermi level are averaged over about 0.1 eV, so beside a steep edge they take in its tail.", "The rest of the states lies in shells that aren't named, such as most elements' outer s, or in no orbital, as between the atoms. Most metals' empty p shells aren't projected on, so their neighbours' counts and shares take in part of that weight.", "These states are calculated without spin–orbit coupling, which would split Hf 5d.", "The remaining notes are on the crystal's structure and ground state.", "r²SCAN puts the magnetic metals Cr, Fe and Co too low in energy beside many of their compounds, so one that has been made can seem unstable, most of all where that element is among its competing phases.", "r²SCAN can give a metal moments that are too large, or that the real one lacks, and can choose the wrong order."], "structure": {"cell": {"a": 6.488, "b": 3.683, "c": 7.586, "beta": 89.62}, "sites": [["Hf", "1a", 0, 0, 0], ["Hf", "1a", 0.4916, 0, 0.8425], ["Hf", "1b", 0.5882, 0.5, 0.4961], ["Fe", "1a", 0.4415, 0, 0.229], ["Fe", "1a", 0.9173, 0, 0.6184], ["Fe", "1b", 0.1797, 0.5, 0.7218], ["Fe", "1b", 0.6716, 0.5, 0.1248], ["As", "1a", 0.2787, 0, 0.5209], ["As", "1a", 0.8203, 0, 0.3094], ["As", "1b", 0.2921, 0.5, 0.0542], ["As", "1b", 0.7972, 0.5, 0.81]], "relaxed_in": "r²SCAN", "starting_structure": "a calculated one from the Open Quantum Materials Database"}, "values": {"filled_shells": {"Hf 5d": {"electrons_per_atom": 3.3, "centre_eV": -3.14, "lower_mark_eV": null, "upper_mark_eV": -0.7}, "Fe 3d": {"electrons_per_atom": 6.8, "centre_eV": -2.78, "lower_mark_eV": -4.8, "upper_mark_eV": -1.0}, "As 4s": {"electrons_per_atom": 1.5, "centre_eV": -12.33, "lower_mark_eV": -13.3, "upper_mark_eV": -8.5}, "As 4p": {"electrons_per_atom": 3.8, "centre_eV": -4.46, "lower_mark_eV": -6.6, "upper_mark_eV": -1.8}}, "states_at_the_fermi_level_per_eV_per_atom": 0.27, "mean_states_per_eV_per_atom_in_ranges_from_the_fermi_level": {"−1.5 to 0 eV": 0.55, "−0.3 to 0 eV": 0.35, "0 to 0.3 eV": 0.43, "0 to 1.5 eV": 0.69}, "shares_at_the_fermi_level_percent": {"Fe 3d": 52, "Hf 5d": 32, "As 4p": 9, "As 4s": 1, "the rest": 6}, "states_at_the_fermi_level_per_eV_per_atom_of_its_element": {"Hf 5d": 0.32, "Fe 3d": 0.39, "As 4s": 0.007, "As 4p": 0.067}}, "ground_state": {"method": "r²SCAN", "program": "our DFT code", "energy_above_hull_meV_per_atom": 73, "magnetic_order": "antiferromagnetic"}, "notes_on_the_results": {"notes": ["Part of Hf 5d lies far down, among the s bands, which pull its lower mark down to −8.5 eV, so that isn't given as a value.", "Within 1.5 eV of the Fermi level the density of states, per eV and atom and averaged over about 0.1 eV, is highest (1.09) at +1.10 eV. Within 1.5 eV of the Fermi level it is lowest (0.26) at +0.05 eV."]}, "run_times": {"this_property": ["Our DFT code, r²SCAN single point with density of states (22 atoms, 180 k-points, 900-point k-mesh for the density of states, spin-polarised): 14 min on 16 vCPUs (AMD EPYC)."]}}